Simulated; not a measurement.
{"formula": "SrSe3", "space_group": "Pc", "property": "orbital make-up of the electronic states", "method": {"name": "r²SCAN+rVV10, with Löwdin's projections of the states", "program": "our DFT code", "known_error": "In our tests on 61 crystals, our DFT code and VASP agreed within 0.05 eV on a centre and 1 point on a share nine times in ten, but another choice of orbitals often changes a share by 10 to 60% of itself, and typically moves a centre by 0.1 eV, or by 0.3 for an early metal's d and 0.7 for a metal's p."}, "notes": ["Our DFT code projects the states on free atoms' orbitals, made orthogonal by Löwdin's method, and our own script averages over energy, so counts and shares are approximate.", "A shell's centre is the mean energy of the middle 80% of its filled states, over all its element's atoms, and its marks are the means around their 10% and 90% points. Its count includes its share of the bonds, so a formally empty shell has one too.", "Energies are from the valence-band top, and states are counted down to −17 eV. A shell may have gaps between its marks, so its centre is a mean and needn't be a level. Weight in a distant band can pull a mark far out, and the centre too.", "The shares of the highest filled and the lowest empty state are means over any states that are degenerate with them. Those within 0.3 eV can differ, since a flatter band nearby can outweigh that state.", "The rest of the states lies in shells that aren't named, such as most elements' outer s, or in no orbital, as between the atoms. Most metals' empty p shells aren't projected on, so their neighbours' counts and shares take in part of that weight.", "The empty d shell of Sr is projected on for the shares, and not for the counts.", "The d shell of Sr is wide enough to take in part of the neighbours' states, so its weight in the filled states can be too high.", "These states are calculated without spin–orbit coupling, which would split Se 4p."], "caution": "The crystal's structure or ground state is in some doubt; see the notes after the results.", "structure": {"cell": {"a": 5.279, "b": 7.351, "c": 7.458, "beta": 128.67}, "sites": [["Sr", "2a", 0, 0.2412, 0], ["Se", "2a", 0.0123, 0.2088, 0.4639], ["Se", "2a", 0.3176, 0.4052, 0.7881], ["Se", "2a", 0.607, 0.1036, 0.4906]], "relaxed_in": "r²SCAN+rVV10", "starting_structure": "a calculated one from the Alexandria database"}, "values": {"filled_shells": {"Se 4p": {"electrons_per_atom": 4.5, "centre_eV": -2.96, "lower_mark_eV": -5.9, "upper_mark_eV": -1.0}}, "shares_within_0.3_eV_of_the_valence_band_top_percent": {"Se 4p": 89, "Sr 4d": 7, "the rest": 4}, "shares_within_0.3_eV_of_the_conduction_band_bottom_percent": {"Se 4p": 72, "Sr 4d": 12, "the rest": 16}, "shares_of_the_highest_filled_state_percent": {"Se 4p": 90, "Sr 4d": 7, "the rest": 3}, "shares_of_the_lowest_empty_state_percent": {"Se 4p": 68, "Sr 4d": 17, "the rest": 15}}, "ground_state": {"method": "r²SCAN+rVV10", "program": "our DFT code", "energy_above_hull_meV_per_atom": 45, "magnetic_order": "none"}, "notes_on_the_results": {"notes": ["The remaining notes are on the crystal's structure and ground state.", "Another structure of this formula, one built by analogy with a form of BaSe₃, in space group P-42_1m, lies 13 meV per atom below the crystal.", "At its size, the gap in r²SCAN+rVV10 is typically 20 to 40% too narrow, by our tests, and can be under half the real one."]}, "run_times": {"this_property": ["Our DFT code, r²SCAN+rVV10 single point with density of states, 2 runs (8 atoms, 100 k-points, 880-point k-mesh for the density of states): 42 to 43 s each on 16 vCPUs (AMD EPYC).", "Of these, the runs added for the analysis of the shells (methods run: r²SCAN+rVV10) used 11 vCPU-minutes.", "Of these, the runs added for the analysis of the band edges (methods run: r²SCAN+rVV10) used 11 vCPU-minutes.", "A calculation may also rest on runs that weren't added for it."]}}